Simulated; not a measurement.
{"formula": "PbAc2S4", "space_group": "I-42d", "property": "spin–orbit splittings at the band edges", "method": {"name": "r²SCAN with spin–orbit coupling", "program": "dft", "known_error": "In our tests on 11 semiconductors with no atom heavier than tellurium, r²SCAN's split-off energies were typically 5% under the measured ones (in Carrier and Wei, arXiv:cond-mat/0403409), while its gaps are usually too narrow, and its spin splittings have had only one test against measurement (Sakano et al., arXiv:1205.3005)."}, "notes": ["The bands, and so the gap, were made self-consistent with spin–orbit coupling, with no atom moved.", "Coordinates of k are in the reciprocal axes of the conventional cell.", "The remaining notes are on the crystal's structure and ground state.", "The gap in r²SCAN+rVV10 is typically 20 to 30% too narrow, by our tests.", "With spin–orbit coupling a gap in r²SCAN+rVV10 is usually too narrow, so it needn't be nearer the real one than the gap without."], "values": {"r²SCAN_gap_without_the_coupling_eV": 2.6, "r²SCAN_gap_with_the_coupling_eV": 2.26, "valence_top_at": "near k = (0.42, 0.42, 0)", "conduction_bottom_at": "near k = (0.03, 0.03, 0.35)", "valence_spin_splitting_meV": 26, "conduction_spin_splitting_meV": 18}, "structure": {"cell": {"a": 8.988, "c": 8.978}, "sites": [["Pb", "4a", 0, 0, 0], ["Ac", "8d", 0.3642, 0.25, 0.125], ["S", "16e", 0.0745, 0.1754, 0.3037]], "relaxed_in": "r²SCAN+rVV10", "starting_structure": "a calculated one from the Alexandria database"}, "ground_state": {"method": "r²SCAN+rVV10", "program": "dft", "energy_above_hull_meV_per_atom": 0, "magnetic_order": "none"}, "notes_on_the_results": {"notes": ["Without the coupling, neither edge is a threefold level that lies clear of the other bands, so no split-off energy is given.", "Spins at the valence edge: the band's two branches lie 26 meV apart. The edge lies 0.082 Å⁻¹ from the zone-boundary point k = (0.5, 0.5, 0), where time reversal makes them meet, and 39 meV higher than the band there. That is more than the splitting, so the edge has been moved by something else, and no linear coefficient describes it.", "Spins at the conduction edge: the band's two branches lie 18 meV apart. The edge is a valley away from the k-points at which time reversal makes them meet, so it has no linear coefficient. Of such points the band comes nearest to the edge at the zone-boundary point k = (0.5, 0, 0.5), 256 meV higher, near which its branches part by 2αk, with α of 0.23 eV Å roughly along [3 0 −1], 0.09 along [0 1 0], and next to nothing at right angles to both."]}, "run_times": {"this_property": ["r²SCAN single point, 2 runs (14 atoms): 18 s (3×3×3 k-mesh) and 21 s (5×5×5 k-mesh) on 4 vCPUs.", "r²SCAN single point with band energies, 2 runs (14 atoms, 3×3×3 k-mesh): 54 s (bands at 21 k-points) and 78 s (bands at 39 k-points) on 4 vCPUs (Intel Xeon).", "r²SCAN+SOC single point with band energies (14 atoms, 3×3×3 k-mesh, with a search for the band edges over many further k-points): 9.3 min on 16 vCPUs (Intel Xeon).", "Together these used 2.7 vCPU-hours."]}}